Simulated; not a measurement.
{"formula": "Ti3Pt4Sb4", "space_group": "I-42m", "property": "effective masses", "method": {"name": "r²SCAN without spin–orbit coupling or phonons, as the bare bands' conductivity masses, averaged over each edge's carriers at 300 K", "program": "The DFT code and BoltzTraP2 26.3.1", "known_error": "In our tests against HSE06 with spin–orbit coupling, r²SCAN's mean masses were 8% off for the electrons of 12 semiconductors and 13% off for the holes of nine, which were mostly too light."}, "notes": ["A carrier's mass is the harmonic mean over directions.", "The distance to the next band is the least at one k-point, among the states within 0.1 eV of the edge.", "Spin–orbit coupling on its heavy atoms can change the masses markedly.", "Coordinates of k are in the reciprocal axes of the conventional cell."], "caution": "Some of these results are doubtful; see the notes after them.", "values": {"electron_mass_mₑ": 1.0, "electron_masses_by_direction_mₑ": {"in the ab plane": 1.2, "along c": 0.82}, "electron_density_of_states_mass_mₑ": 0.97, "effective_density_of_conduction_states_at_300_K_per_cm3": 2.4e+19, "conduction_bottom_at": "zone-boundary point k = (0, 0, 1)", "distance_to_the_next_conduction_band_eV": 0.18, "hole_mass_mₑ": 0.81, "hole_masses_by_direction_mₑ": {"in the ab plane": 0.56, "along c": 6.8}, "hole_density_of_states_mass_mₑ": 2.3, "effective_density_of_valence_states_at_300_K_per_cm3": 9e+19, "valence_top_at": "zone-boundary point k = (0.5, 0.5, 0.5)", "distance_to_the_next_valence_band_eV": 0.0}, "structure": {"cell": {"a": 6.207, "c": 12.18}, "sites": [["Ti", "2a", 0, 0, 0], ["Ti", "4d", 0, 0.5, 0.25], ["Pt", "8i", 0.2319, 0.2319, 0.1309], ["Sb", "4c", 0, 0.5, 0], ["Sb", "4e", 0, 0, 0.2684]], "relaxed_in": "r²SCAN", "starting_structure": "a calculated one from the Open Quantum Materials Database"}, "ground_state": {"method": "r²SCAN", "program": "dft", "energy_above_hull_meV_per_atom": 0, "magnetic_order": "none"}, "notes_on_the_results": {"notes": ["With spin–orbit coupling the valence top is at Γ, so the holes' masses may differ from these.", "The remaining notes are on the crystal's structure and ground state.", "Without spin–orbit coupling, a narrow gap in r²SCAN of a compound of Sb, Te, Hg or Tl can be too wide as well as too narrow."]}, "run_times": {"this_property": ["r²SCAN single point with band energies (11 atoms, 5×5×5 k-mesh, bands at 30 k-points): 20 s on 4 vCPUs (AMD EPYC).", "r²SCAN single point with band energies, 5 runs (11 atoms, 5×5×5 k-mesh): from 16 s (bands at 98 k-points) to 36 s (bands at 320 k-points) on 16 vCPUs (AMD EPYC), summing to 2.1 min.", "BoltzTraP2, band interpolation and Boltzmann transport (11 atoms, 10 bands, 526 irreducible k-points): 20 s on 4 vCPUs (AMD EPYC).", "Together these used 36 vCPU-minutes."]}}